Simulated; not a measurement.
{"formula": "BaSrSnSe4", "space_group": "Ama2", "property": "band gap", "method": {"name": "HSE06, without phonons or spin–orbit coupling, but for the values that name the coupling", "program": "dft", "known_error": "In our tests on 150 semiconductors to which it gave 1 to 4 eV, HSE06 missed the measured gap by 0.3 eV on average, and was up to about 1 eV too narrow in ionic ones."}, "notes": ["The change that spin–orbit coupling makes to the gap is from HSE06 made self-consistent with it.", "In our tests on 16 gaps under 4 eV, HSE06 with the coupling was 0.2 eV narrower than measured on average, and it can be 1 eV narrower in an ionic crystal."], "values": {"band_gap_eV": 2.86, "gap_type": "direct", "valence_top_at": "Γ", "conduction_bottom_at": "Γ", "least_direct_gap_eV": 2.86, "band_gap_with_spin_orbit_eV": 2.72, "least_direct_gap_with_spin_orbit_eV": 2.72}, "structure": {"cell": {"a": 10.942, "b": 10.936, "c": 7.542}, "sites": [["Ba", "4a", 0, 0, 0], ["Sr", "4b", 0.25, 0.1944, 0.4575], ["Sn", "4b", 0.25, 0.2788, 0.9792], ["Se", "4b", 0.25, 0.0758, 0.8113], ["Se", "4b", 0.25, 0.4396, 0.7395], ["Se", "8c", 0.0605, 0.2785, 0.1739]], "relaxed_in": "r²SCAN+rVV10", "starting_structure": "a calculated one, made by putting other elements into a structure from the Materials Project or the Crystallography Open Database and relaxing it with the learned potential PET-OMat"}, "ground_state": {"method": "r²SCAN+rVV10", "program": "dft", "energy_above_hull_meV_per_atom": 20, "band_gap_eV": 2.39, "band_gap_with_spin_orbit_eV": 2.27, "magnetic_order": "none"}, "run_times": {"this_property": ["HSE06 single point, 2 runs (14 atoms): 22 s (16 k-points) and 37 s (32 k-points) on 16 vCPUs (AMD EPYC).", "HSE06+SOC single point (14 atoms, 16 k-points): 2.9 min on 16 vCPUs (AMD EPYC).", "Together these used 61 vCPU-minutes."]}}